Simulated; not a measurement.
{"formula": "La3YSc3Se8", "space_group": "R-3m", "property": "optical response and colour of a metal", "method": {"name": "r²SCAN+rVV10", "program": "dft", "known_error": "In our tests on 21 metals, its reflectance near 633 nm missed the measured one by 4 percentage points in the median, but by 19 to 28 in copper, TiN and AuAl₂, and in an earlier test by 38 in VN."}, "notes": ["The spectrum is that of independent particles, without local fields or spin–orbit coupling. The free electrons' damping isn't calculated, but taken as 0.1 eV. The transitions between bands are smeared by 0.1 eV, and their lifetimes, which would smooth peaks and dips, are left out.", "A reflectance is a flat surface's at normal incidence, and the colour is that of its mirror reflection in daylight. They and ε are means over polarisations. The film is free-standing and has that mean ε, and the sunlight is AM1.5G. The sphere is far smaller than the wavelength, and a value for a range is a mean over photon energy. The dip is the lowest clear local minimum from 390 to 750 nm, and its place is only rough.", "r²SCAN+rVV10 misplaces the f levels of La, so the transitions from or to them are unreliable.", "The lowest plasmon is taken as the first energy at which ε₁ rises through zero with an ε₂ under 2, or under 5 if that zero is sharp. The strongest peak of energy loss can lie far higher. Over 8 eV ε₁ often grazes zero, so the plasmon can be many eV wide, and another zero could have counted. Its energy hasn't been tested against measurement."], "structure": {"cell": {"a": 8.011, "c": 20.403}, "sites": [["La", "9d", 0.5, 0, 0.5], ["Y", "3a", 0, 0, 0], ["Sc", "9e", 0.5, 0, 0], ["Se", "6c", 0, 0, 0.2611], ["Se", "18h", 0.1585, 0.8415, 0.5905]], "relaxed_in": "r²SCAN+rVV10", "starting_structure": "a calculated one from the Alexandria database"}, "values": {"unscreened_plasma_energy_of_free_electrons_eV": 3.43, "least_unscreened_plasma_energy_over_polarisations_eV": 3.08, "polarisation_of_plasmon_and_onset": "across c", "lowest_plasmon_eV": 11.11, "interband_onset_eV": null, "reflectance_percent": {"450 nm": 16, "550 nm": 9, "633 nm": 13, "650 nm": 14}, "permittivity_at_633_nm": {"ε1": 0.95, "ε2": 2.1}, "dip_in_reflectance": {"wavelength_nm": 550, "reflectance_percent": 9}, "interband_ε2": {"0.5 eV": 23, "0.75 eV": 11, "1 eV": 4.2, "1.25 eV": 2.4, "1.5 eV": 1.9, "2 eV": 1.9, "3 eV": 2.9, "5 eV": 8.8}, "colour_CIELAB": {"L*": 38, "a*": 13, "b*": -15, "C*": 20}, "sunlight_absorbed_by_an_opaque_piece_percent": 55, "daylight_through_a_10_nm_film_percent": 83, "width_of_hyperbolic_range_eV": 0.0, "absorption_of_a_small_sphere_in_water_um2_per_um3": {"400 to 700 nm": 11, "700 to 1350 nm": 29}, "mean_interband_ε2_from_800_to_2500_nm": 6.9}, "ground_state": {"method": "r²SCAN+rVV10", "program": "dft", "energy_above_hull_meV_per_atom": 31, "magnetic_order": "none"}, "notes_on_the_results": {"notes": ["The free electrons' plasma energy is 3.43 eV (3.6 across c and 3.1 along c). The plasmon is given for light polarised across c, where the crystal conducts best. That polarisation's ε₁ first rises through zero at 1.81 eV, but with an ε₂ of 2.1 that is too damped to count as a plasmon. With such a loss a zero counts only if its width is under a fifth of its energy, and this one's width is 0.50 eV. The lowest zero that is sharp, or has little loss, is the plasmon at 11.11 eV. By axis, the lowest plasmons are: none under 8 eV (a zero at 1.81 eV is too damped) across c and 1.83 eV along c.", "Up to 8 eV, the mean ε₂ of the transitions between bands has a local peak of 8.8 at 5.0 eV. For light polarised across c, the ε₂ of the transitions between bands is already over 1 at 0.3 eV, the lowest energy that is looked at, so no onset is given. A clear window, in which it stays under 1 just above the plasmon, is looked for only where the plasmon lies under 5 eV.", "Between 0.5 and 5 eV, a small sphere of it in water absorbs with its most prominent peak at 1.51 eV, where its cross-section for each volume is 70 μm² per μm³ and ε is −3.5 + 2.2i for the polarisation that absorbs most. The sphere's plasmon needs ε₁ near −3.5 and a small ε₂."]}, "run_times": {"this_property": ["r²SCAN+rVV10 single point with independent-particle optics (15 atoms, 196 k-points, 265 bands, k·p interpolation between the k-points): 62 s on 16 vCPUs (AMD EPYC)."]}}